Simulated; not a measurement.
{"fragment": "HCl", "formula": "HCl", "covered_by": "I*, 6 in the cell, or 5.8 a nm²", "face": "Ir(111)", "about": "Part of a network of reactions for the thermal atomic layer deposition of Ir on itself. The slab was cut from the crystal at rev-vdW-DF2's lattice (a = 3.859 Å), and is 11.1 Å thick, with its lowest 67% of atoms held. In rev-vdW-DF2's tests of this slab with Cl, CO and an adatom, a finer k-mesh than the energies' moved an energy of adsorption by up to 0.02 eV (1.0%), a wider cell (where the site was the same) by 0.05 eV (2.3%), and more held layers by 0.06 eV (2.9%), where the percentages are of those energies' mean size.", "method": "Plane-wave PAW DFT in our DFT code. rev-vdW-DF2 made the structures and vibrations, from starts that learned potentials proposed, and r²SCAN+rVV10, optB88-vdW and RPBE are single points on those structures. optB88-vdW is close kin to rev-vdW-DF2, so their agreement shows little. RPBE has no dispersion, so it binds large fragments too weakly, to the slab and to each other. A star marks what is adsorbed. Energies are electronic, with no zero-point energy unless they say so. PET-MAD ran with D3 dispersion. The slab is Ir96, with its lowest 64 atoms held, in a cell of 1.03 nm² by 27.5 Å, with a dipole correction. Its k-mesh is 2×2 shifted for structures and 3×3 shifted for energies, which are extrapolated from a Gaussian smearing of 0.2 eV. Each energy had a search for lower electronic states. rev-vdW-DF2's also tested for a magnet, and the other methods have spin only where it found one. In a bond or a structure the slab's atoms are marked (s) and the layer's (l), and z is from the slab's highest atom under the layer alone. Atoms count as bonded within 1.22 times the sum of their covalent radii plus 0.1 Å, and hollows of different stacking aren't told apart. Wavenumbers are with the slab held still, so by the reduced mass the stretch of a bond to one of its atoms is too low, by up to about half where that atom is much the lighter. The layer is held still too, so the stretch of a heavy atom's bond to one of its light atoms can be several times too low. The layer's copies are spectators, and whatever the equation names is added to them. Every structure has that same count, which stay whole on the slab but are arranged anew, and its energy is taken against the layer alone, as its own search arranged it, which needn't be the lowest way. What is added can squeeze the spectators into the rest of a small cell, which can cost more than on a wide face at this coverage. Only a metal atom that is added, bare or in a complex, may bond to spectators, and not if one of its ligands is their like. Any other bond to one counts as another species, and so as another step. Whether such a layer would form, or last at a process's temperature, isn't tested here.", "the_layer_alone_in_rev-vdW-DF2": {"copies_by_their_bonds": {"I to 3 Ir": 4, "I to 2 Ir": 1, "I to 1 Ir": 1}}, "known_errors": ["Against 9 binding energies of H, O and small molecules on Ru, Rh and Ir, derived from measurements, the mean absolute error was 0.33 eV (29% of the mean size) in rev-vdW-DF2, 0.49 (43%) in r²SCAN+rVV10, 0.33 (29%) in optB88-vdW and 0.29 (25%) in RPBE. In rev-vdW-DF2, all of them were too strong. RPBE's error is mostly that of NH₃ and two alkanes, which it binds too weakly or not at all. In rev-vdW-DF2, 7 differences between them of over 0.2 eV (0.61 on average) were 25% off, and 100% had the right sign. So rev-vdW-DF2 missed our pass mark (0.2 eV and 25%, with differences under 50% off and 85% right in sign). Trends between faces are barely tested. No measured case had a halogen, a precursor or a large ligand, or was on Mo or a compound.", "That check is of clean faces. Among spectators only two values were checked, water's binding among O on Ru and CO's barrier to burning among O on Rh (with 0.44 of a layer, against the measured 0.5), and the mean absolute error was 0.18 eV (20% of the mean size) in rev-vdW-DF2, 0.33 (37%) in r²SCAN+rVV10, 0.18 (21%) in optB88-vdW and 0.27 (30%) in RPBE. These are too few for a pass.", "A lower arrangement may exist. A fragment that is no step's reactant has seldom had such a start.", "Of 161 random states and tops on covered faces, a search twice as long from another seed found one lower by over 0.1 eV for 29 (18%), by 1.12 eV at most, and only a higher one for 25. It found one for 1 of the 2 that had none.", "In 14 random cases with no spin in the narrower cells, VASP's r²SCAN+rVV10 gave the saddles' heights over their two ends within 0.008 eV of this program's on average (1.0% of their mean size), and 0.04 eV at worst."], "search": "The learned potential PET-MAD relaxed 72 starts, and then 32 changes to the lowest. Some were set aside, as it broke up (6 starts); it bonded to a spectator (2 starts). Another learned potential relaxed the lowest again. DFT relaxed 5 of the proposed structures.", "reaction": "HCl(g) → HCl*", "its_energy_eV": {"covered": {"rev-vdW-DF2": -0.47, "r²SCAN+rVV10": -0.53, "optB88-vdW": -0.5, "RPBE": 0.05, "range": "0.58 eV, 150% of their mean size (0.06 eV without RPBE)", "signs": "differ, but only by RPBE's"}, "clean": {"rev-vdW-DF2": -0.27, "r²SCAN+rVV10": -0.39, "optB88-vdW": -0.28, "RPBE": 0.22}}, "rise_from_the_clean_face_eV": {"rev-vdW-DF2": -0.2, "r²SCAN+rVV10": -0.13, "optB88-vdW": -0.23, "RPBE": -0.17, "range": "0.10 eV, 55% of their mean size (0.10 eV without RPBE)", "signs": "agree"}, "in_rev-vdW-DF2": {"bonded": "no bond to the slab", "bonded_on_the_clean_face": "Cl to 1 Ir", "bonds_to_the_slab_Å": "none, and the nearest contact is 2.25 Å", "own_bonds_Å": {"Cl1–H2": 1.36}, "bader_charge_e": -0.12, "bader_charges_e": {"Cl1": -0.38, "H2": 0.26}, "work_function_eV": {"the_layer_alone": 4.55, "with_it": 4.78}, "wavenumbers_cm-1": "45 59 84 353 388 1964", "to_the_nearest_spectators_Å": ["Cl1–I(l) 3.84", "Cl1–I(l) 3.99", "Cl1–I(l) 4.03"], "structure_Å": "Cl1 0.00 0.00 3.44; H2 0.00 0.02 2.09; I(l) 0.10 3.61 2.14; I(l) -1.25 -3.56 2.14; I(l) 3.53 1.54 2.26"}, "notes": ["HCl* is bound differently on the clean face (Cl to 1 Ir), so the two faces' values are of unlike states."], "run_times": ["a search for a fragment's layers with the learned potential PET-MAD (106 atoms): 1,643 s on 16 vCPUs (AMD EPYC).", "anneals by molecular dynamics, and relaxations with a learned potential, and not DFT (102 atoms): 94 s on one shared H100.", "relaxations with a learned potential, and not DFT, 2 runs (102 to 104 atoms): 1 to 3 s each on one shared H100.", "rev-vdW-DF2 relaxation of a slab in our DFT code, 9 runs (102 to 104 atoms): 122 to 402 s each on 16 vCPUs (AMD EPYC, Intel Xeon).", "rev-vdW-DF2 single point on a slab in our DFT code, with a search for lower electronic states, 3 runs (102 to 104 atoms): 68 to 807 s each on 16 vCPUs (AMD EPYC, Intel Xeon).", "a search for a fragment's poses with the learned potential PET-MAD (98 atoms): 288 s on 16 vCPUs (AMD EPYC).", "a search for a fragment's poses among spectators with the learned potential PET-MAD (104 atoms): 344 s on 16 vCPUs (AMD EPYC).", "r²SCAN+rVV10 single point on a slab in our DFT code, with a search for lower electronic states, 2 runs (102 to 104 atoms): 312 to 713 s each on 16 vCPUs (AMD EPYC, Intel Xeon).", "optB88-vdW single point on a slab in our DFT code, with a search for lower electronic states, 2 runs (102 to 104 atoms): 108 to 163 s each on 16 vCPUs (AMD EPYC, Intel Xeon).", "RPBE single point on a slab in our DFT code, with a search for lower electronic states, 2 runs (102 to 104 atoms): 91 to 145 s each on 16 vCPUs (AMD EPYC, Intel Xeon).", "rev-vdW-DF2 force constants of an adsorbate by finite differences in our DFT code (104 atoms): 1,083 s on 16 vCPUs (Intel Xeon)."]}